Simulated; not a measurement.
{"formula": "AgCuGeSe3", "space_group": "Cc", "property": "Seebeck coefficient against doping and temperature", "of": {"carriers": "holes"}, "method": {"name": "Boltzmann equation at a constant relaxation time, on r²SCAN's bands with spin–orbit coupling", "program": "The DFT code and BoltzTraP2 26.3.1", "known_error": "In our tests on six undoped semimetals at 300 K, it had the wrong sign in four, and missed the measured coefficients by 9 to 177 μV/K. In later tests with the DFT code on ScAs and WSi₂, whose bands overlap by over 1 eV, it had the right signs, and missed their small coefficients by up to 7 μV/K. In our tests on 18 doped crystals with gaps under 1 eV in r²SCAN, it missed 76 measured coefficients by 24 μV/K in the median, and nine in ten by under 100."}, "notes": ["BoltzTraP2 interpolated the bands from 377 k-points that symmetry leaves distinct, and misses further points near the edges by about 1 meV.", "The undoped values hang on the gap, and the coefficient above all on the assumption that electrons and holes have the same relaxation time.", "Each mass is that of one parabolic band with as many holes and the same conductivity or Seebeck coefficient. Those are of the holes alone, and count the undoped crystal's own among them.", "The values without an axis are for grains of all orientations side by side. In so low a symmetry the axes are the conductivity's principal ones, which are found anew at each doping and temperature.", "While one sign of carrier conducts, the coefficient depends on how the relaxation time changes with energy, and not on its length. The second set of values has scattering in proportion to the density of states, which in doped crystals missed measurements by more, nearly always falling short, and sometimes had the wrong sign.", "The highest power factor is sought among the dopings of 10¹⁷ to 10²¹ per cm³ that give the coefficient the carriers' own sign, and leave the Fermi level within 0.5 eV of the gap.", "Doping only moves the Fermi level in the static crystal's bands, which is crude at 10²¹ per cm³. Phonon drag and polarons are left out, and whether the crystal can be so doped or so heated isn't calculated.", "The remaining notes are on the crystal's structure and ground state.", "r²SCAN puts Cu's and Ag's filled d levels too high, so such a compound's gap is typically 0.6 to 1.1 eV too narrow, and can close."], "caution": "Some of these results are doubtful; see the notes after them.", "structure": {"cell": {"a": 7.029, "b": 12.172, "c": 7.079, "beta": 111.36}, "sites": [["Ag", "4a", 0, 0.2505, 0], ["Cu", "4a", -0.0023, 0.0849, 0.4864], ["Ge", "4a", 0.0222, 0.417, 0.5151], ["Se", "4a", 0.3703, 0.0724, 0.6349], ["Se", "4a", 0.3823, 0.4305, 0.6252], ["Se", "4a", 0.4028, 0.2474, 0.103]], "relaxed_in": "r²SCAN", "starting_structure": "a calculated one from the Materials Project"}, "values": {"net_doping_per_cm3": [1e+18, 1e+19, 1e+20, 1e+21], "seebeck_coefficient_microvolt_per_K": {"300 K": [-15, 243, 163, 56], "600 K": [-42, 21, 219, 104], "900 K": [-53, -33, 137, 138]}, "seebeck_coefficient_with_scattering_by_density_of_states_microvolt_per_K": {"300 K": [-147, -175, 43, 13], "600 K": [-76, -95, -133, 17], "900 K": [-49, -56, -100, -39]}, "seebeck_coefficient_by_axis_microvolt_per_K": {"best conducting": {"300 K": [47, 266, 160, 46], "600 K": [6, 81, 222, 90], "900 K": [-35, -9, 164, 124]}, "second": {"300 K": [-83, 194, 154, 75], "600 K": [-100, -43, 203, 132], "900 K": [-82, -71, 87, 164]}, "third": {"300 K": [-116, 179, 194, 78], "600 K": [-84, -59, 224, 129], "900 K": [-63, -49, 106, 161]}}, "conductivity_over_relaxation_time_1e18_per_ohm_m_s": {"300 K": [0.38, 0.56, 4.0, 26], "600 K": [1.7, 1.6, 3.4, 23], "900 K": [3.7, 3.6, 4.0, 20]}, "conductivity_over_relaxation_time_by_axis_1e18_per_ohm_m_s": {"best conducting": {"300 K": [0.65, 1.2, 8.9, 53], "600 K": [2.6, 2.6, 7.1, 45], "900 K": [5.9, 5.8, 7.3, 38]}, "second": {"300 K": [0.26, 0.28, 1.8, 14], "600 K": [1.3, 1.1, 1.6, 13], "900 K": [2.8, 2.7, 2.5, 12]}, "third": {"300 K": [0.23, 0.2, 1.4, 12], "600 K": [1.3, 1.1, 1.5, 12], "900 K": [2.5, 2.4, 2.3, 11]}}, "undoped_seebeck_coefficient_microvolt_per_K": {"300 K": -62, "600 K": -48, "900 K": -55}, "undoped_seebeck_coefficient_with_scattering_by_density_of_states_microvolt_per_K": {"300 K": -132, "600 K": -73, "900 K": -49}, "undoped_seebeck_coefficient_by_axis_microvolt_per_K": {"best conducting": {"300 K": -9, "600 K": -3, "900 K": -38}, "second": {"300 K": -114, "600 K": -104, "900 K": -83}, "third": {"300 K": -137, "600 K": -88, "900 K": -64}}, "undoped_conductivity_over_relaxation_time_1e18_per_ohm_m_s": {"300 K": 0.42, "600 K": 1.7, "900 K": 3.7}, "undoped_conductivity_over_relaxation_time_by_axis_1e18_per_ohm_m_s": {"best conducting": {"300 K": 0.69, "600 K": 2.6, "900 K": 5.9}, "second": {"300 K": 0.3, "600 K": 1.3, "900 K": 2.8}, "third": {"300 K": 0.27, "600 K": 1.3, "900 K": 2.5}}, "undoped_carriers_of_each_sign_per_cm3": {"300 K": 1.6e+18, "600 K": 1e+19, "900 K": 3.5e+19}, "fermi_level_below_the_valence_band_top_eV": {"300 K": [-0.07, -0.03, 0.04, 0.18], "600 K": [-0.13, -0.11, -0.01, 0.16], "900 K": [-0.17, -0.16, -0.08, 0.13]}, "conductivity_mass_in_electron_masses": {"300 K": [0.59, 0.6, 0.7, 1.1], "600 K": [0.85, 0.85, 0.9, 1.2], "900 K": [1.1, 1.1, 1.1, 1.4]}, "seebeck_mass_in_electron_masses": {"300 K": [1.3, 1.3, 1.5, 1.9], "600 K": [1.6, 1.6, 1.7, 1.9], "900 K": [1.8, 1.8, 1.8, 1.9]}, "highest_power_factor_over_relaxation_time_1e10_W_per_m_K2_s": {"300 K": 11, "600 K": 27, "900 K": 39}, "doping_at_that_power_factor_per_cm3": {"300 K": 2e+20, "600 K": 5e+20, "900 K": 9e+20}, "seebeck_coefficient_at_that_power_factor_microvolt_per_K": {"300 K": 130, "600 K": 143, "900 K": 147}, "gap_of_these_bands_eV": 0.06}, "ground_state": {"method": "r²SCAN", "program": "dft", "energy_above_hull_meV_per_atom": 20, "magnetic_order": "none"}, "notes_on_the_results": {"notes": ["The undoped crystal's own electrons and holes change the coefficient by 10 μV/K or more up to 10¹⁹ per cm³ at 300 K, up to 10²⁰ at 600 K and up to 10²⁰ at 900 K, and the second set's often at heavier doping and lower temperature too. Those values, of which some even have their sign reversed, hang on the gap, and on giving electrons and holes the same relaxation time. r²SCAN usually makes a gap too narrow. HSE06 gives these bands a gap of 0.41 eV.", "The bands have a gap of 0.06 eV, against a gap of 0.09 eV without spin–orbit coupling. A narrow gap or an overlap can change much with the method, and these results with it.", "Within 0.3 eV of their top, the valence bands have maxima at a point near k = (0.08, 0.06, −0.02) (one valley, in one spin–orbit branch), at a point near k = (0, 0.17, 0) (one valley, in one spin–orbit branch, 0.03 eV lower), at a point near k = (0.04, 0.01, 0) (one valley, in one spin–orbit branch, 0.15 eV lower), at Γ (one valley, in one spin–orbit branch, 0.18 eV lower) and further off at other points. Here k is in the reciprocal axes of the conventional cell. Valleys with a barrier of under 15 meV between them count as one. Where the coupling parts the spins, a valley that is named for a point may lie beside it."]}, "run_times": {"this_property": ["r²SCAN+SOC single point with band energies, 4 runs (12 atoms, 4×4×4 k-mesh): from 51 s (bands at 38 k-points) to 1.9 min (bands at 170 k-points) on 16 vCPUs (AMD EPYC), summing to 5.3 min.", "BoltzTraP2, band interpolation and Boltzmann transport (12 atoms, 16 bands, 377 irreducible k-points): 18 s on 4 vCPUs (Intel Xeon).", "BoltzTraP2, band interpolation and search for valleys (12 atoms, 16 bands, 377 irreducible k-points): 14 s on 4 vCPUs (Intel Xeon).", "Together these used 88 vCPU-minutes."]}}